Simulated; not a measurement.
{"formula": "Y2O2(SO4)", "space_group": "C2/c", "property": "electric field gradients and quadrupole couplings", "method": {"name": "r²SCAN", "program": "dft", "known_error": "In our tests on 74 crystals, 83 quadrupole couplings of various elements lay typically 10% from the measured ones, and within 25% four times in five, though small ones can be far off."}, "notes": ["The gradients are for atoms at rest. Vzz is the tensor's principal value of largest size. A coupling is the size of eQVzz/h, for the isotope's tabulated quadrupole moment Q (Stone, IAEA, INDC(NDS)-0833, 2021). A site's number counts its element's sites in the structure's order.", "The remaining notes are on the crystal's structure and ground state.", "The gap in r²SCAN is typically 20 to 30% too narrow, by our tests."], "caution": "Some of these results are doubtful; see the notes after them.", "structure": {"cell": {"a": 13.374, "b": 4.154, "c": 8.022, "beta": 108.01}, "sites": [["Y", "8f", 0.1718, 0.0092, 0.0847], ["S", "4e", 0, 0.4443, 0.25], ["O", "8f", 0.0002, 0.2322, 0.3996], ["O", "8f", 0.095, 0.3557, 0.7986], ["O", "8f", 0.2453, 0.4807, 0.623]], "relaxed_in": "r²SCAN", "starting_structure": "a calculated one from the Open Quantum Materials Database"}, "values": {"sites": {"Y": {"Vzz_1e21_V_per_m2": 6.36, "asymmetry": 0.22}, "S": {"Vzz_1e21_V_per_m2": 1.12, "asymmetry": 0.24, "isotope": "33S", "quadrupole_coupling_size_MHz": 1.88, "highest_NQR_line_MHz": 0.947}, "O1": {"Vzz_1e21_V_per_m2": 13.2, "asymmetry": 0.39, "Vzz_axis": "towards a neighbouring S", "isotope": "17O", "quadrupole_coupling_size_MHz": 8.15, "highest_NQR_line_MHz": 2.38}, "O2": {"Vzz_1e21_V_per_m2": 12.9, "asymmetry": 0.09, "Vzz_axis": "towards a neighbouring S", "isotope": "17O", "quadrupole_coupling_size_MHz": 7.98, "highest_NQR_line_MHz": 2.39}, "O3": {"Vzz_1e21_V_per_m2": -1.58, "asymmetry": 0.86, "Vzz_axis": "at 32° to its shortest bond (to Y)", "isotope": "17O", "quadrupole_coupling_size_MHz": 0.975, "highest_NQR_line_MHz": 0.264}}}, "ground_state": {"method": "r²SCAN", "program": "dft", "energy_above_hull_meV_per_atom": 0, "magnetic_order": "none"}, "notes_on_the_results": {"notes": ["By Löwdin's projections, O1's p orbital along the axis of Vzz holds 1.44 electrons, and the two across it 1.78 each on average; O2's p orbital along the axis of Vzz holds 1.44 electrons, and the two across it 1.77 each on average; O3's p orbital along the axis of Vzz holds 1.70 electrons, and the two across it 1.66 each on average. These counts move charge from anions to cations, so they compare only between sites with like neighbours, and to about 0.03 electron. In our tests such counts followed large changes of a gradient, but not always those of about 10%.", "Where the asymmetry is near 1, Vzz's sign and axis say little."]}, "run_times": {"this_property": ["r²SCAN single point with electric field gradients (18 atoms, 200 k-points): 5 s on 16 vCPUs (AMD EPYC).", "r²SCAN single point (18 atoms, 200 k-points): 9 s on 16 vCPUs (AMD EPYC).", "Together these used 3.7 vCPU-minutes."]}}